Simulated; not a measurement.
{"formula": "Mo", "space_group": "Im-3m", "property": "dilute substitutional solute", "of": {"solute": "Ti"}, "method": {"name": "r²SCAN supercell, relaxed in a fixed cell and corrected for its strain", "program": "dft", "known_error": "In pure non-magnetic metals, plain r²SCAN missed 22 measured heats of solution by 0.13 eV on average and up to 0.5, 32 changes of volume by 0.6 Å³ and up to 3.8, with transition metals' the worst, and 18 bindings with a vacancy by 0.07 eV and up to 0.2, and all three heats at saturation were 0.3 to 0.7 eV too high."}, "notes": ["One atom of Ti took the place of one of Mo in a supercell of 54 atoms that repeats every 9.5 Å, and the atoms were relaxed in the fixed cell.", "No site between the atoms was calculated. Each relaxation kept its starting symmetry, so a lower form with less would have been missed. Zero-point motion and the entropy of vibrations are left out."], "values": {"replaces": "Mo", "heat_of_solution_from_its_element_eV": -0.96, "heat_of_solution_at_saturation_eV": -0.17, "change_of_volume_Å3_per_solute_atom": -0.3, "strongest_binding_with_a_neighbouring_vacancy_eV": -0.16}, "structure": {"cell": {"a": 3.151}, "sites": [["Mo", "2a", 0, 0, 0]], "relaxed_in": "r²SCAN", "starting_structure": "a measured one from the Crystallography Open Database"}, "ground_state": {"method": "r²SCAN", "program": "dft", "energy_above_hull_meV_per_atom": 0, "magnetic_order": "none"}, "notes_on_the_results": {"notes": ["Its heat of solution is −0.96 eV, counted from ω-Ti (space group P6/mmm, lower in r²SCAN than its usual form), so dissolving it gives off heat. At saturation the heat is −0.17 eV, with a chemical potential, counted from the element at 0 K, of −0.79 eV for Ti, in equilibrium with solid TiMo₁₅ (structure by analogy). That heat depends on how stable solid TiMo₁₅ really is, for which only a predicted structure was used. With little or no cost even then, it may dissolve far beyond the dilute limit, or form a compound that isn't listed.", "Relaxing moves the nearest atoms: 14 Mo by under 0.01 Å on average. By the cell's stress and the host's bulk modulus, each atom of Ti would shrink the crystal by 0.3 Å³, or 2% of a mean atom's volume. The Ti has next to no moment.", "Its binding energy with a vacancy of Mo at 2.73 Å is −0.16 eV, so they repel. There the Ti moves 0.08 Å towards the empty site. With other neighbours it is −0.36 eV for Mo at 3.15 Å. Each is counted from the solute and the vacancy in cells of their own, with every cell corrected for its strain."]}, "run_times": {"this_property": ["Choice of a supercell: 3 s on 16 vCPUs (Intel Xeon).", "r²SCAN single point, 3 runs (1 atom, 24×24×24 k-mesh): 4 to 5 s each on 4 vCPUs (AMD EPYC), summing to 14 s.", "r²SCAN single point, 10 runs: from 22 s (53 atoms, 3×3×3 k-mesh, spin-polarised) to 2.8 min (53 atoms, 256 k-points) on 16 vCPUs (AMD EPYC), summing to 12 min.", "r²SCAN relaxation in a fixed cell, 8 runs (3×3×3 k-mesh): from 13 s (53 atoms, 5 steps) to 68 s (53 atoms, 6 steps) on 16 vCPUs (AMD EPYC), summing to 4.2 min.", "Together these used 4.2 vCPU-hours.", "Its runs, timed or not, include those on the perfect crystal, but not any shared ones behind its elements' energies and its competing phases."]}}